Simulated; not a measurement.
{"formula": "K2Cu3RhF12", "space_group": "P-1", "property": "electric field gradients and quadrupole couplings", "method": {"name": "r²SCAN+U (U = 3 eV on Cu)", "program": "dft", "known_error": "In our tests on 74 crystals, none a known magnet or with a U, 83 quadrupole couplings lay typically 10% from the measured ones, but small ones can be far off, and in four salts with nearly degenerate d orbitals Fe's Mössbauer splittings were mostly 1.6 to 3 times too large."}, "notes": ["The gradients are for atoms at rest. Vzz is the tensor's principal value of largest size. A coupling is the size of eQVzz/h, for the isotope's tabulated quadrupole moment Q (Stone, IAEA, INDC(NDS)-0833, 2021). A site's number counts its element's sites in the structure's order.", "The gradients are those of the magnetic state, whose order, uneven filling of the orbitals or slight distortion can give a site a gradient or an asymmetry that the structure's symmetry forbids. Where it makes a site's atoms differ, the largest is given. An NQR line leaves out the hyperfine field of that order, which would split it.", "The remaining notes are on the crystal's structure and ground state.", "r²SCAN+U can choose the wrong magnetic order, or give one to a crystal that really has none.", "Where Cu is beyond divalent, the gap and the moments can be false: r²SCAN with a U gave both to LaCuO₃, whose films are paramagnetic metals (Wang et al., arXiv:2504.07369, 2025).", "With a U, an order of the d orbitals can distort a crystal far more than it really does."], "caution": "Some of these results are doubtful; see the notes after them.", "structure": {"cell": {"a": 6.429, "b": 7.012, "c": 7.676, "alpha": 63.18, "beta": 66.14, "gamma": 62.92}, "sites": [["K", "2i", 0.4445, 0.3694, 0.2858], ["Cu", "1a", 0, 0, 0], ["Cu", "1c", 0, 0.5, 0], ["Cu", "1d", 0.5, 0, 0], ["Rh", "1b", 0, 0, 0.5], ["F", "2i", 0.1114, 0.6831, 0.0451], ["F", "2i", 0.1126, 0.6803, 0.6643], ["F", "2i", 0.1668, 0.9079, 0.2646], ["F", "2i", 0.2817, 0.0284, 0.4909], ["F", "2i", 0.3179, 0.0041, 0.855], ["F", "2i", 0.3319, 0.3108, 0.9723]], "relaxed_in": "r²SCAN+U (U = 3 eV on Cu)", "starting_structure": "a calculated one from the Alexandria database"}, "values": {"sites": {"K": {"Vzz_1e21_V_per_m2": 1.98, "asymmetry": 0.85, "isotope": "39K", "quadrupole_coupling_size_MHz": 2.88, "highest_NQR_line_MHz": 1.6}, "Cu1": {"Vzz_1e21_V_per_m2": -19.0, "asymmetry": 0.05, "Vzz_axis": "at 89° to its shortest bond (to F)", "isotope": "63Cu", "quadrupole_coupling_size_MHz": 101, "highest_NQR_line_MHz": 50.6}, "Cu2": {"Vzz_1e21_V_per_m2": -24.6, "asymmetry": 0.11, "Vzz_axis": "at 90° to its shortest bond (to F)", "isotope": "63Cu", "quadrupole_coupling_size_MHz": 131, "highest_NQR_line_MHz": 65.5}, "Cu3": {"Vzz_1e21_V_per_m2": -18.6, "asymmetry": 0.03, "Vzz_axis": "at 89° to its shortest bond (to F)", "isotope": "63Cu", "quadrupole_coupling_size_MHz": 99.1, "highest_NQR_line_MHz": 49.5}, "Rh": {"Vzz_1e21_V_per_m2": -24.1, "asymmetry": 0.4}, "F1": {"Vzz_1e21_V_per_m2": 10.9, "asymmetry": 0.5}, "F2": {"Vzz_1e21_V_per_m2": 17.4, "asymmetry": 0.12}, "F3": {"Vzz_1e21_V_per_m2": 15.5, "asymmetry": 0.45}, "F4": {"Vzz_1e21_V_per_m2": 15.2, "asymmetry": 0.48}, "F5": {"Vzz_1e21_V_per_m2": 9.76, "asymmetry": 0.91}, "F6": {"Vzz_1e21_V_per_m2": 11.2, "asymmetry": 0.43}}}, "ground_state": {"method": "r²SCAN+U", "program": "dft", "energy_above_hull_meV_per_atom": 15, "magnetic_order": "ferrimagnetic", "kind_of_order_is_decided_in_this_method": false}, "notes_on_the_results": {"notes": ["By Löwdin's projections, Cu1's d orbitals hold 9.15 electrons, and dxy + dx²−y² − (dxz + dyz)/2 − dz² is −0.75, with z along the axis of Vzz; Cu2's d orbitals hold 9.15 electrons, and dxy + dx²−y² − (dxz + dyz)/2 − dz² is −0.78, with z along the axis of Vzz; Cu3's d orbitals hold 9.15 electrons, and dxy + dx²−y² − (dxz + dyz)/2 − dz² is −0.75, with z along the axis of Vzz. These counts move charge from anions to cations, so they compare only between sites with like neighbours, and to about 0.03 electron. A positive imbalance makes Vzz more positive, but uneven p orbitals, which aren't counted, often outweigh it.", "Where the asymmetry is near 1, Vzz's sign and axis say little.", "The remaining notes are on the crystal's structure and ground state.", "The crystal's relaxation began in space group R-3m with 18 atoms in the primitive cell, and didn't keep that symmetry.", "The magnetic order is undecided, since the states that were compared may fill their orbitals differently.", "Against the structure on which the magnetic orders were first compared, the lowest one's relaxation strains the crystal by up to 6.2% and shifts atoms by up to 1.40 Å.", "The electrons with a U may settle in several states, and this is the lowest that a search found in this cell.", "The crystal has moments on Rh, which has no U, and in our tests on such compounds the gap in r²SCAN+U was typically a third of HSE06's.", "The ground state leaves out spin–orbit coupling, which is strong on Rh, and can change or remove the moments, and with them the order and any gap."]}, "run_times": {"this_property": ["r²SCAN+U single point with electric field gradients (36 atoms, 100 k-points, spin-polarised): 3.3 min on 16 vCPUs (Intel Xeon).", "r²SCAN+U single point (36 atoms, 100 k-points, spin-polarised): 5.0 min on 16 vCPUs (Intel Xeon).", "Together these used 2.2 vCPU-hours."]}}